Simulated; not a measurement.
{"formula": "SrYO", "space_group": "C2/m", "property": "Bader charges", "method": {"name": "r²SCAN+rVV10, with Bader's analysis of the density", "program": "our DFT code", "known_error": "In our tests on over 100 crystals, our DFT code's and VASP's mean charges of an element differed by 0.01 e in the median, and by about 0.3 e at most, in perchlorates, where our DFT code's match a calculation with all the electrons."}, "notes": ["Sites are numbered by element in the order of the structure's list, and are given only where an element's atoms differ by 0.05 e or more.", "A Bader charge is not an oxidation state: in a salt it's usually smaller, and in an alloy it also counts how the atoms share the space.", "Our own script averages the atoms' charges, and gives any maximum of the density on a bond between two like atoms of a non-metal or metalloid to those atoms.", "Electrons between the atoms, as in an electride, count as an atom's unless the density has a maximum there."], "caution": "The crystal's structure or ground state is in some doubt; see the notes after the results.", "values": {"mean_charges_e": {"Sr": 0.41, "Y": 1.09, "O": -1.5}, "charges_of_unlike_sites_e": {"Sr1": 0.16, "Sr2": 0.66, "Y1": 1.06, "Y2": 1.12}, "mean_basin_volumes_Å3": {"Sr": 45.9, "Y": 35.5, "O": 15.8}}, "structure": {"cell": {"a": 24.987, "b": 3.972, "c": 7.841, "beta": 91.97}, "sites": [["Sr", "4i", 0.0671, 0, 0.3577], ["Sr", "4i", 0.4245, 0, 0.1381], ["Y", "4i", 0.2078, 0, 0.1193], ["Y", "4i", 0.2089, 0, 0.6216], ["O", "4i", 0.25, 0, 0.374], ["O", "4i", 0.251, 0, 0.8763]], "relaxed_in": "r²SCAN+rVV10", "starting_structure": "a calculated one from the Alexandria database"}, "ground_state": {"method": "r²SCAN+rVV10", "program": "our DFT code", "energy_above_hull_meV_per_atom": 77, "magnetic_order": "none"}, "notes_on_the_results": {"notes": ["The remaining notes are on the crystal's structure and ground state.", "No moments are counted, by the atomic spheres and the net moment, but the run that gives the ground state's energy is spin-polarised, which the real crystal may not be. Its spin density's absolute value adds up to 0.27 μB per atom. Other results here may be for a state without spin."]}, "run_times": {"this_property": ["Our DFT code, r²SCAN+rVV10 single point with Bader charges (12 atoms, 315 k-points, spin-polarised): 34 min on 16 vCPUs (AMD EPYC)."]}}